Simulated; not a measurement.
{"formula": "HfZrIr2As2", "space_group": "Pm", "property": "orbital make-up of the electronic states", "method": {"name": "r²SCAN, with Löwdin's projections of the states", "program": "our DFT code", "known_error": "In our tests on 61 crystals, our DFT code and VASP agreed within 0.05 eV on a centre and 1 point on a share nine times in ten, but another choice of orbitals often changes a share by 10 to 60% of itself, and typically moves a centre by 0.1 eV, or by 0.3 for an early metal's d and 0.7 for a metal's p."}, "notes": ["Our DFT code projects the states on free atoms' orbitals, made orthogonal by Löwdin's method, and our own script averages over energy, so counts and shares are approximate.", "A shell's centre is the mean energy of the middle 80% of its filled states, over all its element's atoms, and its marks are the means around their 10% and 90% points. Its count includes its share of the bonds, so a formally empty shell has one too.", "Energies are from the valence-band top, and states are counted down to −12 eV, or −17 for Hf 5d, Zr 4d, As 4s and As 4p. A shell may have gaps between its marks, so its centre is a mean and needn't be a level. Weight in a distant band can pull a mark far out, and the centre too.", "The shares of the highest filled and the lowest empty state are means over any states that are degenerate with them. Those within 0.3 eV can differ, since a flatter band nearby can outweigh that state.", "The remaining notes are on the crystal's structure and ground state.", "The ground state's band edges weren't searched for again with spin–orbit coupling, so its gap with that may be too wide. The ground state's two gaps alone don't show whether spin–orbit coupling has inverted the bands.", "With spin–orbit coupling a gap in r²SCAN is usually too narrow, unless the bands are inverted, so it needn't be nearer the real one than the gap without."], "caution": "Some of these results are doubtful; see the notes after them.", "structure": {"cell": {"a": 8.641, "b": 4.32, "c": 12.962, "beta": 109.48}, "sites": [["Hf", "1a", 0, 0, 0], ["Hf", "1a", 0.2497, 0, 0.4994], ["Hf", "1a", 0.4996, 0, 0.0001], ["Hf", "1b", 0.3743, 0.5, 0.2494], ["Zr", "1a", 0.7493, 0, 0.4994], ["Zr", "1b", 0.125, 0.5, 0.75], ["Zr", "1b", 0.6246, 0.5, 0.75], ["Zr", "1b", 0.8746, 0.5, 0.2494], ["Ir", "1a", 0.0632, 0, 0.6242], ["Ir", "1a", 0.3121, 0, 0.1248], ["Ir", "1a", 0.5607, 0, 0.6243], ["Ir", "1a", 0.8117, 0, 0.1237], ["Ir", "1b", 0.1885, 0.5, 0.3749], ["Ir", "1b", 0.4377, 0.5, 0.876], ["Ir", "1b", 0.6854, 0.5, 0.3738], ["Ir", "1b", 0.9379, 0.5, 0.876], ["As", "1a", 0.1254, 0, 0.2496], ["As", "1a", 0.3747, 0, 0.7499], ["As", "1a", 0.6236, 0, 0.2492], ["As", "1a", 0.875, 0, 0.7503], ["As", "1b", 0.0004, 0.5, 0.4996], ["As", "1b", 0.2499, 0.5, 0.0003], ["As", "1b", 0.4987, 0.5, 0.4992], ["As", "1b", 0.7498, 0.5, 0.9998]], "relaxed_in": "r²SCAN", "starting_structure": "a calculated one from the Open Quantum Materials Database"}, "values": {"filled_shells": {"Hf 5d": {"electrons_per_atom": 2.9, "centre_eV": -2.6, "lower_mark_eV": -6.9, "upper_mark_eV": -0.5}, "Zr 4d": {"electrons_per_atom": 3.0, "centre_eV": -2.44, "lower_mark_eV": -6.2, "upper_mark_eV": -0.5}, "Ir 5d": {"electrons_per_atom": 8.0, "centre_eV": -2.92, "lower_mark_eV": -4.9, "upper_mark_eV": -1.2}, "As 4s": {"electrons_per_atom": 1.6, "centre_eV": -11.71, "lower_mark_eV": -12.2, "upper_mark_eV": -7.2}, "As 4p": {"electrons_per_atom": 3.7, "centre_eV": -3.9, "lower_mark_eV": -5.9, "upper_mark_eV": -0.8}}, "shares_within_0.3_eV_of_the_valence_band_top_percent": {"Hf 5d": 32, "Zr 4d": 30, "As 4p": 16, "Ir 5d": 15, "the rest": 6}, "shares_within_0.3_eV_of_the_conduction_band_bottom_percent": {"As 4s": 40, "Zr 4d": 6, "Hf 5d": 6, "Ir 5d": 2, "As 4p": 2, "the rest": 44}, "shares_of_the_highest_filled_state_percent": {"Hf 5d": 42, "Zr 4d": 40, "As 4p": 10, "Ir 5d": 1, "the rest": 6}, "shares_of_the_lowest_empty_state_percent": {"As 4s": 48, "Ir 5d": 1, "the rest": 50}}, "ground_state": {"method": "r²SCAN", "program": "our DFT code", "energy_above_hull_meV_per_atom": 0, "magnetic_order": "none"}, "notes_on_the_results": {"notes": ["At the conduction-band bottom the band is so light that few k-points lie near it, so the shares within 0.3 eV of it may be off by 10 points.", "The rest of the states lies in shells that aren't named, such as most elements' outer s, or in no orbital, as between the atoms. At the conduction-band bottom it is so large that the named shells are a poor description. Most metals' empty p shells aren't projected on, so their neighbours' counts and shares take in part of that weight.", "These states are calculated without spin–orbit coupling, which would split Hf 5d and Ir 5d, and could mix or swap the make-up of the band edges.", "The remaining notes are on the crystal's structure and ground state.", "In r²SCAN, a gap as narrow as this crystal's is often half the real one, or less."]}, "run_times": {"this_property": ["Our DFT code, r²SCAN single point with density of states (24 atoms, 84 k-points, 455-point k-mesh for the density of states): 5.2 min on 16 vCPUs (AMD EPYC)."]}}